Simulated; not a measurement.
{"formula": "C10H12CoN2O8P2", "space_group": "P-1", "property": "Bader charges", "method": {"name": "r²SCAN+rVV10, with Bader's analysis of the density", "program": "our DFT code", "known_error": "In our tests on over 100 crystals, our DFT code's and VASP's mean charges of an element differed by 0.01 e in the median, and by about 0.3 e at most, in perchlorates, where our DFT code's match a calculation with all the electrons."}, "notes": ["Sites are numbered by element in the order of the structure's list, and are given only where an element's atoms differ by 0.05 e or more.", "A Bader charge is not an oxidation state: in a salt it's usually smaller, and in an alloy it also counts how the atoms share the space.", "Our own script averages the atoms' charges, and gives any maximum of the density on a bond between two like atoms of a non-metal or metalloid to those atoms.", "The remaining notes are on the crystal's structure and ground state.", "Without a U, the gap in r²SCAN+rVV10 of a compound with moments on an open d shell can be several times too narrow.", "r²SCAN+rVV10 can choose the wrong magnetic order, or give one to a crystal that really has none."], "caution": "The crystal's structure or ground state is in some doubt; see the notes after the results.", "structure": {"cell": {"a": 9.187, "b": 8.162, "c": 9.818, "alpha": 93.05, "beta": 103.96, "gamma": 100.98}, "sites": [["N", "2i", 0.0815, 0.2255, 0.1661], ["N", "2i", 0.1862, 0.7033, 0.9152], ["H", "2i", 0.1088, 0.6582, 0.2313], ["H", "2i", 0.0714, 0.8439, 0.454], ["H", "2i", 0.0779, 0.2097, 0.8217], ["H", "2i", 0.244, 0.1657, 0.3288], ["H", "2i", 0.3652, 0.5861, 0.283], ["H", "2i", 0.3158, 0.6109, 0.5133], ["H", "2i", 0.3416, 0.2509, 0.6492], ["H", "2i", 0.3146, 0.106, 0.9124], ["H", "2i", 0.3778, 0.6647, 0.8563], ["H", "2i", 0.4039, 0.0867, 0.1742], ["H", "2i", 0.5079, 0.5984, 0.0968], ["H", "2i", 0.489, 0.8407, 0.5084], ["Co", "2i", 0.0612, 0.7292, 0.7132], ["C", "2i", 0.0345, 0.2398, 0.0264], ["C", "2i", 0.1119, 0.7062, 0.0174], ["C", "2i", 0.1721, 0.6621, 0.1514], ["C", "2i", 0.1179, 0.1995, 0.9333], ["C", "2i", 0.2122, 0.174, 0.2161], ["C", "2i", 0.3157, 0.6217, 0.1802], ["C", "2i", 0.2518, 0.1427, -0.0149], ["C", "2i", 0.3241, 0.6646, 0.9434], ["C", "2i", 0.3002, 0.1304, 0.1289], ["C", "2i", 0.3944, 0.6255, 0.0756], ["P", "2i", 0.1717, 0.3994, 0.5778], ["P", "2i", 0.3037, 0.9358, 0.5738], ["O", "2i", 0.0641, 0.2473, 0.4848], ["O", "2i", 0.0966, 0.5054, 0.6569], ["O", "2i", 0.1714, 0.8952, 0.4337], ["O", "2i", 0.2401, 0.907, 0.7001], ["O", "2i", 0.2973, 0.3392, 0.6912], ["O", "2i", 0.254, 0.4976, 0.4738], ["O", "2i", 0.3994, 0.1096, 0.5769], ["O", "2i", 0.4106, 0.8052, 0.5659]], "relaxed_in": "r²SCAN+rVV10", "starting_structure": "a measured one from the Crystallography Open Database"}, "values": {"mean_charges_e": {"N": -1.33, "H": 0.29, "Co": 1.42, "C": 0.2, "P": 3.88, "O": -1.5}, "charges_of_unlike_sites_e": {"H1": 0.12, "H2": 0.66, "H3": 0.09, "H4": 0.13, "H5": 0.09, "H6": 0.66, "H7": 0.66, "H8": 0.11, "H9": 0.09, "H10": 0.09, "H11": 0.1, "H12": 0.67, "C1": 0.5, "C2": 0.53, "C3": -0.01, "C4": 0.0, "C5": 0.53, "C6": -0.02, "C7": -0.02, "C8": 0.55, "C9": -0.02, "C10": -0.03, "O1": -1.52, "O2": -1.54, "O3": -1.47, "O4": -1.53, "O5": -1.48, "O6": -1.47, "O7": -1.53, "O8": -1.48}, "mean_basin_volumes_Å3": {"N": 12.9, "H": 4.5, "Co": 10.6, "C": 10.7, "P": 2.8, "O": 17.1}}, "ground_state": {"method": "r²SCAN+rVV10", "program": "our DFT code", "energy_above_hull_meV_per_atom": 145, "magnetic_order": "antiferromagnetic"}, "notes_on_the_results": {"notes": ["The basins leave out 3% of the cell, where the density is under 0.001 electrons per bohr³.", "The remaining notes are on the crystal's structure and ground state.", "The crystal's relaxation moved far from the starting structure.", "Its cell's b ends 7% shorter than in the measured structure from which it began. The calculation leaves out thermal and zero-point expansion."]}, "run_times": {"this_property": ["Our DFT code, r²SCAN+rVV10 single point with Bader charges (70 atoms, 60 k-points, spin-polarised): 5.9 min on 16 vCPUs (Intel Xeon)."]}}